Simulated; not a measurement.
{"formula": "Y6IrSe3S2", "space_group": "C2/m", "property": "plasma frequency and Fermi velocity", "method": {"name": "r²SCAN", "program": "The DFT code and BoltzTraP2 26.3.1", "known_error": "In our tests on 28 metals, its plasma frequencies missed the measured ones by 13% in the median and were mostly too high, most of all in the magnets Fe and FeSn, at 1.7 and 2.6 times the measured."}, "notes": ["BoltzTraP2 interpolated the bands from 4521 irreducible k-points. The sums over the Fermi surface are at 300 K, without spin–orbit coupling. The plasma frequency is Drude's, unscreened. All electrons are taken to have one mean free path λ, which isn't calculated. Correlations that make electrons heavier are left out."], "structure": {"cell": {"a": 17.768, "b": 3.979, "c": 8.154, "beta": 103.82}, "sites": [["Y", "4i", 0.1608, 0, 0.0907], ["Y", "4i", 0.1694, 0, 0.5712], ["Y", "4i", 0.4978, 0, 0.7706], ["Ir", "2a", 0, 0, 0], ["Se", "2c", 0, 0, 0.5], ["Se", "4i", 0.3293, 0, 0.1707], ["S", "4i", 0.3303, 0, 0.6623]], "relaxed_in": "r²SCAN", "starting_structure": "a calculated one from the Alexandria database"}, "values": {"plasma_frequency_eV": 2.76, "rms_fermi_velocity_1e5_m_per_s": 4.14, "resistivity_times_mean_free_path_1e-16_ohm_m2": 28.5, "lowest_plasma_frequency_eV": 2.15, "highest_plasma_frequency_eV": 3.33, "resistivity_times_mean_free_path_along_best_axis_1e-16_ohm_m2": 21.0, "resistivity_times_mean_free_path_along_worst_axis_1e-16_ohm_m2": 41.5}, "ground_state": {"method": "r²SCAN", "program": "dft", "energy_above_hull_meV_per_atom": 18, "magnetic_order": "none"}, "notes_on_the_results": {"notes": ["The plasma frequency is 3.33 eV along b, 2.67 at 5° from c and 2.15 at 5° from the normal to the bc plane, with a root mean square of 2.76. On their own k-mesh, these sums have 0.40 states per eV and atom at the Fermi level.", "The resistivity times λ is 21.0 × 10⁻¹⁶ Ω m² along b, 29.7 at 7° from the normal to the ab plane and 41.5 at 7° from a, with a harmonic mean of 28.5."]}, "run_times": {"this_property": ["r²SCAN single point with band energies, 11 runs (12 atoms, 160 k-points): from 19 s (bands at 86 k-points) to 70 s (bands at 1,507 k-points) on 16 vCPUs (AMD EPYC), summing to 6.7 min.", "BoltzTraP2, band interpolation and Boltzmann transport, 4 runs (12 atoms, 5 bands): from 3 s (86 irreducible k-points) to 11 s (1,513 irreducible k-points) on 4 vCPUs (AMD EPYC), summing to 21 s.", "BoltzTraP2, band interpolation and Boltzmann transport (12 atoms, 5 bands, 4,521 irreducible k-points): 43 s on 32 vCPUs (Intel Xeon).", "Together these used 2.2 vCPU-hours."]}}